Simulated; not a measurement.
{"series": "added Cl (2 for each (1×1) cell), on bare B2 (110) faces of the class: metal", "what_changes": "the material, and with it the slab's cell and thickness", "about": "These values are gathered from the members' own records, and the series may have further members that aren't given here. A pair of members is compared in the methods that have both. The methods disagree on it if two put it in opposite orders, each by more than any stated margin, and it's otherwise too close to tell if one is within that margin. Signs are counted likewise. A percentage is null where the mean size is within the margin. Agreement between methods doesn't show that they're right.", "quantities": [{"quantity": "the mean energy of 1/2 Cl₂(g) → Cl(surface), in eV", "methods_and_checks": ["r²SCAN+rVV10, on the lowest structures that a search on learned potentials and DFT's relaxations found. A mean or a change counts from the starting surface. RPBE and rev-vdW-DF2 are single points on the r²SCAN+rVV10 structures and lattice, and of those only rev-vdW-DF2 has dispersion. The cell keeps the untreated lattice, so a modified layer can be strained. Energies have no zero-point, thermal or spin–orbit terms, and none is a barrier. Against measurements, r²SCAN+rVV10 overbound atoms on metals by a mean 12% of their bonds (28% for halogens), where RPBE erred by 5%, and its shifts of levels were off by 38%. Both missed our marks."], "members": [{"member": "bare NiAl(110), at 17.3 per nm²", "note": "Back bonds broken in the cell: 25. Added atoms that lie beneath a neighbour: 6. Atoms other than H, N, O, S and halogens that lie over 1.2 Å from the starting places that they best match: 3 Al (up to 8.0 Å; 3 lifted by over 1.5 Å, and at most 6.4) and 3 Ni (up to 2.6 Å). New bonds among the surface's own atoms: 7 Ni–Ni and 1 Al–Ni. Its own record lists a doubt.", "r²SCAN+rVV10": -2.04, "RPBE": -1.48, "rev-vdW-DF2": -1.84}, {"member": "bare RuAl(110), at 16.0 per nm²", "note": "Back bonds broken in the cell: 33. Added atoms that lie beneath a neighbour: 5. Atoms other than H, N, O, S and halogens that lie over 1.2 Å from the starting places that they best match: 4 Al (up to 5.6 Å; 4 lifted by over 1.5 Å, and at most 4.7) and 4 Ru (up to 2.5 Å). With so many moved, another matching of the atoms could give far fewer broken and new bonds. New bonds among the surface's own atoms: 15 Ru–Ru. Its own record lists a doubt.", "r²SCAN+rVV10": -2.01, "RPBE": -1.44, "rev-vdW-DF2": -1.83}], "agreement": {"margin": 0.03, "all methods": {"on_each_member's_sign": {"agree": 2, "disagree": 0}, "on_each_pair's_order": {"agree": 0, "disagree": 0, "too_close_to_tell": 1}}, "RPBE against r²SCAN+rVV10": {"on_each_member's_sign": {"agree": 2, "disagree": 0}, "on_each_pair's_order": {"agree": 0, "disagree": 0, "too_close_to_tell": 1}, "mean_difference": 0.565, "mean_absolute_difference_as_percent_of_the_mean_size": 27.9, "mean_absolute_difference_in_changes_between_members_as_percent_of_their_mean_size": 33.3}, "rev-vdW-DF2 against r²SCAN+rVV10": {"on_each_member's_sign": {"agree": 2, "disagree": 0}, "on_each_pair's_order": {"agree": 0, "disagree": 0, "too_close_to_tell": 1}, "mean_difference": 0.19, "mean_absolute_difference_as_percent_of_the_mean_size": 9.4, "mean_absolute_difference_in_changes_between_members_as_percent_of_their_mean_size": 66.7}}}, {"quantity": "the change of the work function, in eV", "methods_and_checks": ["r²SCAN+rVV10, on the lowest structures that a search on learned potentials and DFT's relaxations found. A mean or a change counts from the starting surface. RPBE and rev-vdW-DF2 are single points on the r²SCAN+rVV10 structures and lattice, and of those only rev-vdW-DF2 has dispersion. The cell keeps the untreated lattice, so a modified layer can be strained. Energies have no zero-point, thermal or spin–orbit terms, and none is a barrier. Against measurements, r²SCAN+rVV10 overbound atoms on metals by a mean 12% of their bonds (28% for halogens), where RPBE erred by 5%, and its shifts of levels were off by 38%. Both missed our marks. A rebuilt layer's shift of levels depends on the structure that its search ended in, which all the methods share. In 76 such layers a second search moved it by a mean 22% (0.24 eV) in r²SCAN+rVV10, and by up to 2 eV, with a change of sign. It moved 78 plain overlayers' shifts by a mean 4%, and seven of those by 0.05 to 0.5 eV."], "members": [{"member": "bare NiAl(110), at 17.3 per nm²", "note": "Its own record lists a doubt.", "r²SCAN+rVV10": 1.32, "RPBE": 1.38, "rev-vdW-DF2": 1.38}, {"member": "bare RuAl(110), at 16.0 per nm²", "note": "Its own record lists a doubt.", "RPBE": 1.24, "rev-vdW-DF2": 1.14}]}]}